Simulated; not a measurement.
{"formula": "W4Mo5", "space_group": "I4/mmm", "property": "optical response and colour of a metal", "method": {"name": "r²SCAN", "program": "dft", "known_error": "In our tests on 21 metals, its reflectance near 633 nm missed the measured one by 4 percentage points in the median, but by 19 to 28 in copper, TiN and AuAl₂, and in an earlier test by 38 in VN."}, "notes": ["The spectrum is that of independent particles, without local fields or spin–orbit coupling. The free electrons' damping isn't calculated, but taken as 0.1 eV. The transitions between bands are smeared by 0.1 eV, and their lifetimes, which would smooth peaks and dips, are left out.", "A reflectance is a flat surface's at normal incidence, and the colour is that of its mirror reflection in daylight. They and ε are means over polarisations. The film is free-standing and has that mean ε, and the sunlight is AM1.5G. The sphere is far smaller than the wavelength, and a value for a range is a mean over photon energy.", "The lowest plasmon is taken as the first energy at which ε₁ rises through zero with an ε₂ under 2, or under 5 if that zero is sharp. The strongest peak of energy loss can lie far higher. Over 8 eV ε₁ often grazes zero, so the plasmon can be many eV wide, and another zero could have counted. Its energy hasn't been tested against measurement."], "values": {"unscreened_plasma_energy_of_free_electrons_eV": 7.6, "least_unscreened_plasma_energy_over_polarisations_eV": 7.53, "polarisation_of_plasmon_and_onset": "none, as they are those of the mean ε", "lowest_plasmon_eV": 10.77, "interband_onset_eV": null, "reflectance_percent": {"450 nm": 57, "550 nm": 57, "633 nm": 58, "650 nm": 58}, "permittivity_at_633_nm": {"ε1": 3.7, "ε2": 30}, "interband_ε2": {"0.5 eV": 22, "0.75 eV": 23, "1 eV": 21, "1.25 eV": 18, "1.5 eV": 20, "2 eV": 29, "3 eV": 25, "5 eV": 26}, "colour_CIELAB": {"L*": 80, "a*": 1, "b*": 0, "C*": 1}, "sunlight_absorbed_by_an_opaque_piece_percent": 36, "daylight_through_a_10_nm_film_percent": 16, "width_of_hyperbolic_range_eV": 0.0, "absorption_of_a_small_sphere_in_water_um2_per_um3": {"400 to 700 nm": 9.3, "700 to 1350 nm": 5.1}, "mean_interband_ε2_from_800_to_2500_nm": 20}, "structure": {"cell": {"a": 9.476, "c": 3.157}, "sites": [["W", "8h", 0.3333, 0.3333, 0], ["Mo", "2a", 0, 0, 0], ["Mo", "8i", 0.3333, 0, 0]], "relaxed_in": "r²SCAN", "starting_structure": "a calculated one from the Alexandria database"}, "ground_state": {"method": "r²SCAN", "program": "dft", "energy_above_hull_meV_per_atom": 10, "magnetic_order": "none"}, "notes_on_the_results": {"notes": ["The free electrons' plasma energy is 7.60 eV (7.5 across c and 7.7 along c). The mean ε₁ first rises through zero at 1.50 eV, but with an ε₂ of 21 that is too damped to count as a plasmon. The lowest zero that is sharp, or has little loss, is the plasmon at 10.77 eV.", "Up to 8 eV, the mean ε₂ of the transitions between bands has local peaks of 29 at 2.0 eV and 27 at 4.9 eV. It is already over 1 at 0.3 eV, the lowest energy that is looked at, so no onset is given. A clear window, in which it stays under 1 just above the plasmon, is looked for only where the plasmon lies under 5 eV.", "Between 0.5 and 5 eV, a small sphere of it in water absorbs with its most prominent peak at 1.45 eV, where its cross-section for each volume is 7.4 μm² per μm³ and ε is −2.2 + 21i. By 5 eV that cross-section has risen further, to 20. The sphere's plasmon needs ε₁ near −3.5 and a small ε₂."]}, "run_times": {"this_property": ["r²SCAN single point with independent-particle optics (9 atoms, 648 k-points, 89 empty bands): 24 min on 4 vCPUs (AMD EPYC)."]}}